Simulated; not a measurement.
{"material": "amorphous In₅₈Zn₂₄Ga₁₈ oxide", "family": "amorphous oxide semiconductors", "design": {"base": "In", "second": "Zn", "second_percent": 24, "third": "Ga", "third_percent": 18, "fourth": null, "fourth_percent": 0}, "nominal_atomic_percent": {"Ga": 7.56, "In": 24.37, "O": 57.98, "Zn": 10.08}, "method": "The learned potential PET-MAD-S 1.6 cooled 6 melts of about 100 atoms (starting temperature 3200 to 3800 K) at 70 to 84 K/ps, with its pressure corrected to DFT's, to 45% of their starting temperature, and then to 300 K in a few ps. r²SCAN+rVV10 then relaxed each glass's atoms and volume at 0 K. Springs kept the hot anions from pairing. So fast a quench leaves more disorder than a real glass has, and the composition may really crystallise or unmix. VASP then calculated the cells in r²SCAN+rVV10 at one k-point, without spin. A cell counts as relaxed if no force is over 0.15 eV/Å. A learned potential proposes how the ions follow a strain or a field, and directions in which it slides are pinned. That can leave one cell's modulus a fifth too high. The moduli are Voigt's averages, an upper bound. Neighbours are counted within 1.32 times the cation's usual distance to its three nearest anions, and their means are over the cations. The mean bond length averages each kind of bond's median. The formation energy is from the elements' crystals and molecules, whose runs had their own cutoff and k-meshes, with no correction. The electrons' responses are plain r²SCAN's. ε∞ is from our DFT code, by perturbation theory on a 3×3×3 mesh, with the cells as VASP had relaxed them. The ions' part of κ is VASP's, with Born charges from a finite field at one k-point. The spectrum is VASP's, of independent electrons on a 3×3×3 mesh, with the empty bands raised by HSE06's shift. Tauc's line is fitted where α is 30,000 to 200,000 per cm, and no gap is given where it ends well below the cells' lowest transitions. The index is at 633 nm, from our DFT code's ε∞, with that spectrum's dispersion.", "check_against_measurements": {"summary": "Against measurements on dense films and bulk glasses of oxides and oxynitrides, this method's mean error, and its root-mean-square error in a change, were: density 1% low and 5% (45 cases); Young's modulus 18% low and 21% (29 cases); index 1% high and 3% (34 cases); dielectric constant κ 3% low and 37% (76 cases); Tauc gap 13% low and 23% (31 cases, and 1 with no value). Over amorphous materials of all sorts, they were 1% high and 2% for 50 bond lengths, and 1% high and 13% for 53 coordination numbers. No formation energy or thermal conductivity was compared. Those cases had ε∞ from VASP's finite field at one k-point, so the index and κ with our DFT code's ε∞ haven't been compared with measurements.", "properties": {"density": {"bar": "met", "least_change_taken_as_resolved": "12%"}, "Young's modulus": {"bar": "missed, with an error in a change of 21% (23% among films), against a bar of 11% and 64% for predicting no change", "least_change_taken_as_resolved": "26%"}, "refractive index": {"bar": "missed, with an error in a change of 4.1% among films, against a bar of 3.5% and 19% for predicting no change", "least_change_taken_as_resolved": "7%"}, "dielectric constant κ": {"bar": "missed, with an error in a change of 37% (45% among films), against a bar of 15% and 90% for predicting no change", "least_change_taken_as_resolved": "57%"}, "mean bond length": {"bar": "missed, with an error in a change of 2.7% among films, against a bar of 2% and 22% for predicting no change", "least_change_taken_as_resolved": "4%"}, "mean coordination number": {"bar": "missed, with an error in a change of 13% (15% among films), against a bar of 10% and 69% for predicting no change", "least_change_taken_as_resolved": "17%"}}}, "density_g_per_cm3": {"mean": 6.341, "standard_error": 0.039, "cells": 5}, "youngs_modulus_gpa": {"mean": 104.406, "standard_error": 2.016, "cells": 5}, "refractive_index": {"mean": 2.148, "standard_error": 0.0, "cells": 3}, "static_dielectric_constant": {"mean": 14.959, "standard_error": 0.652, "cells": 3}, "mean_coordination": {"mean": 5.048, "standard_error": 0.041, "cells": 5}, "mean_bond_length_angstrom": {"mean": 2.075, "standard_error": 0.004, "cells": 5}, "formation_energy_ev_per_atom": {"mean": -1.774, "standard_error": 0.005, "cells": 5}, "reuss_lower_bound_on_youngs_modulus_gpa": 96.978, "neighbours": {"Ga": {"O": {"number": 4.5, "median_distance_angstrom": 1.881}}, "In": {"O": {"number": 5.525, "median_distance_angstrom": 2.149}}, "O": {"Ga": {"number": 0.59, "median_distance_angstrom": 1.881}, "In": {"number": 2.324, "median_distance_angstrom": 2.149}, "Zn": {"number": 0.741, "median_distance_angstrom": 1.995}}, "Zn": {"O": {"number": 4.3, "median_distance_angstrom": 1.995}}}, "notes_on_the_results": {"remarks": ["Cell 1 gave no relaxation. The relaxation stalled.", "HSE06's highest filled and lowest empty levels at Γ, which may be a defect's, lie 2.33, 2.29, 2.26 eV apart in the cells. It puts the six levels on each side of the gap 1.15 eV further apart, on average, than r²SCAN does.", "No Tauc gap is given, since the fitted line ends below the cells' lowest transitions.", "The cells' own indices are 2.147, 2.148, 2.148, and those cells' mean density is 6.342 g/cm³."]}, "run_times": ["r²SCAN response to a field in our DFT code, 3 runs (100 atoms): 26 to 36 s each on one H100."]}